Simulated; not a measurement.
{"formula": "YCo3", "space_group": "Pmmn", "property": "band gap", "method": {"name": "HSE06, without phonons or spin–orbit coupling", "program": "dft", "known_error": "In our tests HSE06 closed several narrow gaps, of up to 0.3 eV, and an optical one of 0.75 eV. A zero can also be false where the real crystal has a lower symmetry."}, "notes": ["The remaining notes are on the crystal's structure and ground state.", "r²SCAN puts the magnetic metals Cr, Fe and Co too low in energy beside many of their compounds, so one that has been made can seem unstable, most of all where that element is among its competing phases.", "r²SCAN can give a metal moments that are too large, or that the real one lacks, and can choose the wrong order."], "caution": "The crystal's structure or ground state is in some doubt; see the notes after the results.", "values": {"band_gap_eV": 0.0}, "structure": {"origin_choice": 2, "cell": {"a": 4.036, "b": 6.066, "c": 5.353}, "sites": [["Y", "2a", 0.25, 0.25, 0.1228], ["Co", "2b", 0.25, 0.75, 0.3377], ["Co", "4e", 0.25, 0.0577, 0.6039]], "relaxed_in": "r²SCAN", "starting_structure": "a calculated one from the Alexandria database"}, "ground_state": {"method": "r²SCAN", "program": "dft", "energy_above_hull_meV_per_atom": 58, "band_gap_eV": 0.0, "magnetic_order": "antiferromagnetic"}, "notes_on_the_results": {"notes": ["The remaining notes are on the crystal's structure and ground state.", "Another structure of this formula, a measured one (COD 1539690) in space group R-3m, lies 16 meV per atom below the crystal."]}, "run_times": {"this_property": ["HSE06 single point with band energies (16 atoms, 64 k-points, bands at 8 k-points, spin-polarised): 74 s on 16 vCPUs (AMD EPYC).", "HSE06 single point (16 atoms, 64 k-points, spin-polarised): 1.8 min on 16 vCPUs (Intel Xeon).", "Together these used 49 vCPU-minutes."]}}